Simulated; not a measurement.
{"formula": "CeHBrCl", "space_group": "P6_3mc", "property": "one free layer's structure and bands, and the energy to peel it off the crystal", "method": {"name": "r²SCAN+rVV10, with HSE06 for the gap that is marked so", "program": "dft", "known_error": "Layers with moments or a Hubbard U are all but untested against measurement, and in our tests of r²SCAN+rVV10 on others its exfoliation energies lay within the wide scatter of measurements for three crystals and 35% under the one measurement for a fourth, the gaps of 11 monolayers were on average a fifth narrower than tunnelling spectra give on a substrate (which itself narrows them), and the ionisation energies of three dichalcogenides were within 0.15 eV of the usual values on a substrate, so that with the narrow gaps their affinities came out 0.4 to 0.6 eV too large, while wide-gap BN's ionisation energy was 1.5 eV too small. Those tests were all without HSE06."}, "notes": ["Here k is in the reciprocal vectors of the layer's cell.", "The f electrons may fill other orbitals in each run in HSE06, which isn't checked, so those gaps are less sure.", "The layer is polar, so its ionisation energies and affinities are for its lower face and then its upper one, by the heights in its structure.", "The layer's values leave out spin–orbit coupling.", "The free layer keeps the order of spins that it has within the crystal, though the crystal as a whole is antiferromagnetic, and no other was tried.", "The crystal's spins or orbitals distort it. The bulk structure given here averages that out, but the layer keeps it, and its strain and contacts are counted from the distorted crystal.", "The shortest contact between the crystal's layers is Br–Cl.", "The layer was relaxed with about 14 Å of vacuum between its images, keeping its symmetry, and wasn't tested for distortions or unstable vibrations. Its cell is converged to about 0.3% by its stress, with any steps made between relaxations in fixed cells.", "The space group and the ground state are the bulk crystal's, as are the sizes of the errors in the later notes, though their warnings about the method hold for the layer too.", "The remaining notes are on the crystal's structure and ground state.", "r²SCAN leaves the 4f electron of trivalent Ce at the Fermi level, which can make an insulator a metal. A partly filled 4f shell has several states in r²SCAN, and a calculation can end in one that is up to 0.1 eV per atom above the lowest.", "r²SCAN+rVV10 can choose the wrong magnetic order, or give one to a crystal that really has none."], "caution": "Some of these results are doubtful; see the notes after them.", "structure": {"free_layer": {"layer_group_in_its_standard_setting": "cm11", "cell": {"a": 3.995, "b": 3.995, "gamma": 119.61}, "columns": ["element", "x", "y", "height_Å", "moment_within_its_sphere_μB"], "atoms": [["Ce", 0.8324, 0.1676, 0.107, 0.93], ["H", 0.1675, 0.8325, 0.086, -0.01], ["Br", 0.502, 0.498, -1.858, -0.01], ["Cl", 0.5019, 0.4981, 1.858, -0.01]], "relaxed_in": "r²SCAN+rVV10"}, "bulk_crystal": {"cell": {"a": 4.002, "c": 13.402}, "sites": [["Ce", "2a", 0, 0, 0], ["H", "2b", "1/3", "2/3", 0.0015], ["Br", "2b", "1/3", "2/3", 0.6465], ["Cl", "2b", "1/3", "2/3", 0.3697]], "relaxed_in": "r²SCAN+rVV10", "starting_structure": "a calculated one from the Open Quantum Materials Database"}}, "values": {"exfoliation_energy_meV_per_Å2": 12.4, "exfoliation_energy_meV_per_atom": 43, "layer_band_gap_eV": 0.83, "layer_gap_is_direct": null, "layer_least_direct_gap_within_one_spin_eV": 0.84, "layer_least_direct_gap_at": "a point near k = (0.23, 0.23)", "layer_band_gap_hse06_eV": 4.24, "layer_ionisation_energy_eV": [5.23, 5.18], "layer_electron_affinity_eV": [4.4, 4.35], "layer_step_in_vacuum_level_eV": 0.05, "layer_magnetic_order": "ferromagnetic", "layer_net_moment_μB_per_formula_unit": 1.0, "layer_thickness_between_outermost_nuclei_Å": 3.72, "layer_strain_when_freed_percent": 0.0, "layer_spacing_in_the_crystal_Å": 6.7, "shortest_contact_between_layers_Å": 3.78}, "ground_state": {"method": "r²SCAN+rVV10", "program": "dft", "energy_above_hull_meV_per_atom": 0, "magnetic_order": "antiferromagnetic", "kind_of_order_is_decided_in_this_method": false}, "notes_on_the_results": {"notes": ["The layer's gap comes out indirect, with its valence top at a point near k = (0.18, 0.18) and its conduction bottom at a point near k = (0.26, 0.26), but by under 0.1 eV, too little for the method to settle.", "In HSE06, by the DFT code, at the same positions and without spin–orbit coupling or a dipole correction, the layer's gap is 4.24 eV. HSE06 was started in more than one way, since it can stay in whichever state of an open shell it begins with. The run that is given began from a filling of the orbitals that a search in PBEsol+U had found, with a U on the d or f orbitals in its semilocal first stage alone. It ends 34 meV per atom below the state that HSE06 reaches from r²SCAN+rVV10's moments alone, on the same structure. Its orbitals have less symmetry than the structure, which wasn't relaxed in that state. A distortion would probably widen the gap, and an edge may lie at only some of the k-points that the structure makes equivalent. The crystal's gap in HSE06 is 4.26 eV.", "Another pattern of opposed spins may be lower in the crystal.", "The layer keeps about the crystal's gap, which suggests that its f electrons fill the same orbitals. If they don't, the exfoliation energy may be far off.", "The remaining notes are on the crystal's structure and ground state.", "The magnetic order is undecided, since the states that were compared may fill their orbitals differently.", "Relaxing the crystal in its magnetic order failed or led to another order, so its structure is not its own minimum.", "A distortion to a lower symmetry strains the crystal by up to 0.4% and shifts atoms by up to 0.02 Å, which is averaged out in the structure that is given.", "Beside the open 4f shell of trivalent Ce, the gap in r²SCAN+rVV10 usually opens at the 4f levels, and one of this size was typically a third of HSE06's in our tests."]}, "run_times": {"this_property": ["r²SCAN+rVV10 single point, 6 runs (16 atoms, 120 k-points, spin-polarised): 5.2 to 12 min each on 16 vCPUs (AMD EPYC), summing to 46 min.", "r²SCAN+rVV10 single point, 2 runs (spin-polarised, cell with vacuum): 1.8 min (4 atoms, 64 k-points) and 2.6 min (8 atoms, 40 k-points) on 4 vCPUs (Intel Xeon).", "r²SCAN+rVV10 relaxation in a fixed cell, 3 runs (8 atoms, 40 k-points, spin-polarised, cell with vacuum, 5 steps): 78 to 89 s each on 16 vCPUs (AMD EPYC), summing to 4.1 min.", "r²SCAN+rVV10 relaxation in a fixed cell (16 atoms, 120 k-points, spin-polarised, 4 steps): 7.7 min on 32 vCPUs (Intel Xeon).", "r²SCAN+rVV10 single point with band energies, 2 runs (4 atoms, 64 k-points, spin-polarised, cell with vacuum): 34 s (bands at 141 k-points) and 35 s (bands at 76 k-points) on 16 vCPUs.", "HSE06 single point with band energies, 6 runs (30 k-points, spin-polarised): from 3.9 min (4 atoms, bands at 6 k-points) to 12 min (16 atoms, bands at 2 k-points) on 16 vCPUs, summing to 45 min.", "PBEsol+U single point, 4 runs (spin-polarised): from 15 s (4 atoms, 15 k-points, cell with vacuum) to 6.1 min (16 atoms, 8 k-points) on 4 vCPUs (Intel Xeon), summing to 7.5 min.", "PBEsol+U single point, 2 runs (spin-polarised): 7 s (4 atoms, 15 k-points, cell with vacuum) and 14 s (16 atoms, 8 k-points) on 16 vCPUs (Intel Xeon).", "PBEsol+U search for the lowest filling of the orbitals, 2 runs (spin-polarised, light settings): 21 s (4 atoms, 15 k-points, cell with vacuum) and 2.6 min (16 atoms, 8 k-points) on 4 vCPUs (Intel Xeon).", "Together these used 31 vCPU-hours."]}}